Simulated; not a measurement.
{"formula": "Cu3MgFe2O8", "space_group": "R-3m", "property": "vacancy", "of": {"defect": "Mg vacancy", "charge": 0}, "method": {"name": "r²SCAN+U (U = 2.5 eV on Fe) supercell, relaxed in a fixed cell", "program": "dft", "known_error": ""}, "notes": ["It is in a ferrimagnetic supercell of 84 atoms that repeats every 10.1 Å.", "No start put an electron or a hole on a chosen atom, so a lower state in which one is trapped may have been missed.", "In the compound the chemical potential of Mg is at most its element's, and wherever it is lower, the vacancy costs less by as much.", "The remaining notes are on the crystal's structure and ground state.", "r²SCAN binds monovalent Cu in oxides too weakly against divalent Cu and the metal, by about 0.1 eV for each Cu atom in our test against measurement. So it makes Cu₂O unstable against CuO and Cu, though the real one is stable.", "r²SCAN+U can choose the wrong magnetic order, or give one to a crystal that really has none."], "caution": "The crystal's structure or ground state is in some doubt; see the notes after the results.", "structure": {"cell": {"a": 5.864, "c": 14.327}, "sites": [["Cu", "9d", 0.5, 0, 0.5], ["Mg", "3a", 0, 0, 0], ["Fe", "6c", 0, 0, 0.3794], ["O", "6c", 0, 0, 0.2479], ["O", "18h", 0.158, 0.842, 0.089]], "relaxed_in": "r²SCAN+U (U = 2.5 eV on Fe)", "starting_structure": "a calculated one, made by putting other elements into a structure from the Materials Project or the Crystallography Open Database and relaxing it with the learned potential PET-OMat"}, "values": {"formation_energy_with_its_atom_put_in_its_element_eV": 7.16, "the_same_with_no_atom_moved_eV": 7.81, "element_as": "hcp Mg (space group P6_3/mmc)", "change_of_net_moment_muB": -2.0}, "ground_state": {"method": "r²SCAN+U", "program": "dft", "energy_above_hull_meV_per_atom": 21, "magnetic_order": "ferrimagnetic"}, "notes_on_the_results": {"notes": ["Relaxing moves the nearest atoms: 6 O by 0.10 Å outwards.", "A learned potential (PET-OMat) gave DFT its first guess, and found no other low minimum by pushing the atoms around this vacancy.", "The remaining notes are on the crystal's structure and ground state.", "The crystal comes out as a metal with its U, which suits insulators: a U favours moments, and an order of charges or orbitals that would open a gap can be missed."]}, "run_times": {"this_property": ["The learned potential PET-OMat, relaxations of a supercell with a vacancy (83 atoms, 1 defect position): 55 s on 16 vCPUs (AMD EPYC).", "r²SCAN+U relaxation in a fixed cell, 2 runs (3×3×3 k-mesh, spin-polarised, 5 steps): 75 s (83 atoms) and 2.4 min (84 atoms) on 16 vCPUs.", "r²SCAN+U single point, 3 runs (spin-polarised): from 36 s (14 atoms, 1,152 k-points) to 3.7 min (83 atoms, 192 k-points) on 16 vCPUs, summing to 5.6 min.", "r²SCAN+U single point (14 atoms, 162 k-points, spin-polarised): 22 s on 4 vCPUs (AMD EPYC).", "Together these used 2.7 vCPU-hours.", "Its runs, timed or not, include those on the perfect crystal, but not any shared ones behind its element's energy."]}}